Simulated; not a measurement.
{"film": "amorphous Na₂Si₂O₅", "guest": "Mn", "charge": "0", "method": "Plane-wave PAW DFT in our DFT code, at Γ, in fixed periodic cells with one added atom of the guest. Many starts were proposed by a learned potential, and r²SCAN found every structure here, with a cutoff of 330 eV, coarse grids and a held total spin. Energies are single points at those structures, with a free spin and the program's search for lower electronic states, in r²SCAN, r²SCAN+rVV10 and PBEsol at 570 eV, and in HSE06 and DD-PBE0 at 510 eV. (The cutoffs are smooth, and the program's warnings quote their upper ends, 10% higher.) Another method may prefer another site, spin or path than r²SCAN's. DD-PBE0 is PBE0 with 1/ε∞ of exact exchange, here 0.44. A full shell with a wide gap was tested for a magnetic state only in r²SCAN. There is no spin–orbit coupling, and no thermal or zero-point term. A cell's highest filled and lowest empty Kohn–Sham levels are given where they lie at the guest, shifted for its images, which can put them outside the gap.", "cells": "The film is modelled by 6 periodic cells, with no surface, which were chosen from 8 for a low energy, a wide gap and few dangling bonds. First the learned potential PET-MAD-S 1.6 quenched them from the melt at a median rate of about 70 K/ps, with springs to keep hot anions from pairing. r²SCAN, in an earlier build of our DFT code, then aged each by keeping whichever of over 100 local disturbances lowered it, and r²SCAN+rVV10 relaxed it to zero stress. This record uses 2 of them.", "check_against_measurements": "This film and charge haven't been checked. In the method's main check, which it missed, singly charged ions' barriers in SiO₂ and As₂Se₃ were about a quarter too low. Six looser comparisons were from 56% too low to 31% too high, and four disputed or doubtful measurements were missed by factors of 2 to 9.", "known_errors": "Cells' barriers scatter by a median 21% of their mean. A missed chain leaves a barrier too high, and a missed site too low. Searched twice as hard from another seed, 11 barriers under 2.8 eV moved by a mean of 7% (37% at worst). Higher ones are usually too high: 11 moved by a mean of 12% (39% at worst), mostly downwards. The RPA, at r²SCAN's structures, differed from 113 full shells' barriers by a mean of 4%, and VASP's r²SCAN from 14 barriers by 1%. In cells four times as large, 9 barriers at charge +1 moved by a mean of 1.4%, and 3 other saddles weren't found again. Real films have rarer and deeper traps, and other defects, than a few small cells do.", "film_alone": {"atoms_in_a_cell": {"Na": 24, "O": 60, "Si": 24}, "density_g_per_cm3": 2.49, "r²SCAN_permittivity_at_Γ_as_a_median_of_three_cells": {"static": 5.92, "optical": 2.27}, "gap_at_Γ_eV": {"r²SCAN": 4.28, "r²SCAN+rVV10": 4.16, "PBEsol": 3.69, "HSE06": 5.36, "DD-PBE0": 8.0}}, "definitions": "A cell's barrier is the highest top on the lowest chain of hops found that takes the guest from its lowest site to a site at least 10 Å away, and counts from the lowest site. The search, in r²SCAN, pulled the guest from the low sites in many directions, ran elastic bands between some of them, converged the saddles that mattered, and relaxed to both sides of each. The other methods were run only at the first site and r²SCAN's one or two highest tops, so they can miss their own highest. It's that atom's own barrier, with no field and no other defect. The charge is the whole cell's, and the barrier has no correction for its images. The film's strain energy is that of its atoms as they stand, with the guest taken away, over the untouched film. Its lasting change compares the last site with the first, each emptied and relaxed. Two of the film's atoms count as bonded up to 0.33 Å over their covalent radii's sum, unless both are Si, Ge, B or P and they share two or more N, O or C neighbours. A bond is listed as broken or made only if their distance also changes by over 0.5 Å, and a metal's contacts with metals, Si or Ge aren't listed.", "this_charge's_mean_energy_over_the_stablest_at_mid-gap_eV": {"r²SCAN": 1.59, "HSE06": 2.35}, "mean_barrier_eV": {"r²SCAN": 2.73, "r²SCAN+rVV10": 2.73, "PBEsol": 2.57, "HSE06": 2.76, "DD-PBE0": 2.91}, "methods_spread_percent_of_r²SCAN's": 12, "methods_agree_on_the_cells'_order": true, "rates": {"about": "log₁₀ of the rate a second of such a move, from each method's mean barrier, with an assumed prefactor of 10¹³ a second, no field, and the film and the charge unchanged. An error of 0.2 eV is 1.5 powers of ten at 400 °C.", "100 °C": {"r²SCAN": -23.9, "r²SCAN+rVV10": -23.9, "PBEsol": -21.7, "HSE06": -24.3, "DD-PBE0": -26.3, "r²SCAN's_slowest_and_fastest_cells": [-28.8, -18.9]}, "400 °C": {"r²SCAN": -7.4, "r²SCAN+rVV10": -7.4, "PBEsol": -6.2, "HSE06": -7.7, "DD-PBE0": -8.8, "r²SCAN's_slowest_and_fastest_cells": [-10.2, -4.7]}}, "by_cell": {"cell 1": {"search": "8 paths that a learned potential proposed, 280 pulls (11 of them drawing together atoms of the film that had lost a bond) and 9 bands met 222 sites and 51 converged saddles, in 18,594 force calls, of which the last 7,915 gained little or nothing.", "barrier_eV": {"r²SCAN": 3.1, "r²SCAN+rVV10": 3.09, "PBEsol": 3.02, "HSE06": 2.99, "DD-PBE0": 2.97}, "r²SCAN": {"lowest_site": {"film's_bonds_changed": {"broken": {"Na–O": 38, "Si–O": 1}, "made": {"Na–O": 36}}, "neighbours_Å": "O 2.00, O 2.02, O 2.03, Si 2.51", "guest's_Bader_charge_e": 1.3, "cell's_moment_μB": 5.0, "guest's_Hirshfeld_moment_μB": 4.47, "highest_filled_level": {"over_the_film's_valence_edge_eV": 2.0, "share_on_the_guest": 0.52}, "film's_strain_energy_eV": 6.79, "atoms_within_3.6_Å_of_the_guest_xyz": "O -1.87 -0.70 0.18; O -0.55 1.73 0.88; O 1.08 0.82 -1.51; Si 0.76 -1.63 1.75; O -1.03 -0.26 -2.52; Si 0.19 0.79 -2.85; Si -1.55 1.82 2.15; Si -2.80 -1.84 -0.29; O -0.09 -1.24 3.14; Na -0.51 3.25 -0.80; O -2.20 0.35 2.61; Na 1.23 2.44 2.09; O 0.14 -3.15 1.43"}, "highest_top": {"distance_from_the_lowest_site_Å": 1.8, "film's_bonds_changed_since_then": {"broken": {"Na–O": 8}, "made": {"Na–O": 6}}, "neighbours_Å": "O 1.94, O 1.96, O 2.09, O 2.60", "guest's_Bader_charge_e": 1.46, "cell's_moment_μB": 5.0, "guest's_Hirshfeld_moment_μB": 4.55, "lowest_empty_level": {"over_the_film's_valence_edge_eV": 3.74, "share_on_the_guest": 0.78}, "film's_strain_energy_eV": 9.18, "atoms_within_3.6_Å_of_the_guest_xyz": "O -1.62 -0.95 0.49; O 0.84 1.00 1.46; O 0.55 -1.19 -1.63; O 0.74 1.34 -2.11; Si 1.72 -0.07 -2.18; O 2.73 0.14 -0.99; Si -1.54 -2.52 0.27; Si -0.07 0.91 2.83; Na 1.04 2.78 -0.11; Na 2.97 -0.11 1.07; O -0.51 -0.68 3.13; O -1.51 1.56 2.45; Si -0.42 -2.23 -2.48; O -0.29 -3.34 0.89; O -1.45 -2.86 -1.33"}, "hops": [{"top_eV": 3.1, "neighbours_at_the_top_Å": "O 1.94, O 1.96, O 2.09, O 2.60", "next_site_eV": 1.09, "neighbours_there_Å": "O 2.11, O 2.13, O 2.18, O 2.23, O 2.27", "guest_moves_Å": 4.1, "film's_largest_move_Å": 4.0, "lesser_sites_passed": 1}, {"top_eV": 2.97, "top_is": "the highest point of a pull or a band, as no saddle converged", "neighbours_at_the_top_Å": "O 2.03, O 2.09, O 2.24, O 2.29, O 2.47", "next_site_eV": 2.44, "neighbours_there_Å": "O 1.99, O 2.02, O 2.10, O 2.24, O 2.62", "guest_moves_Å": 2.6, "film's_largest_move_Å": 3.6}, {"top_eV": 2.89, "neighbours_at_the_top_Å": "O 2.02, O 2.08, O 2.13, O 2.16", "next_site_eV": 1.63, "neighbours_there_Å": "O 2.01, O 2.08, O 2.29, O 2.32, O 2.37", "guest_moves_Å": 1.6, "film's_largest_move_Å": 1.4, "lesser_sites_passed": 2}, {"top_eV": 2.85, "neighbours_at_the_top_Å": "O 1.91, O 2.06, O 2.11, O 2.50", "next_site_eV": 1.69, "neighbours_there_Å": "O 1.96, O 1.97, O 2.08, O 2.58", "guest_moves_Å": 4.1, "film's_largest_move_Å": 3.2, "lesser_sites_passed": 5}, {"top_eV": 1.97, "neighbours_at_the_top_Å": "O 1.96, O 1.97, O 2.08", "next_site_eV": 1.12, "neighbours_there_Å": "O 2.00, O 2.08, O 2.15, O 2.23, O 2.55", "guest_moves_Å": 0.5, "film's_largest_move_Å": 1.8, "lesser_sites_passed": 1}, {"top_eV": 1.82, "top_is": "the highest point of a pull or a band, as no saddle converged", "neighbours_at_the_top_Å": "O 2.04, O 2.07, O 2.09, O 2.38", "next_site_eV": 1.78, "neighbours_there_Å": "O 2.02, O 2.08, O 2.10, O 2.16", "guest_moves_Å": 1.2, "film's_largest_move_Å": 1.8}], "film's_bonds_changed_at_the_end": {"broken": {"Na–O": 28, "Si–O": 1}, "made": {"Na–O": 32, "Si–O": 1}}, "lasting_change_in_the_film_eV": -0.06}}, "cell 2": {"search": "4 paths that a learned potential proposed, 490 pulls (42 of them drawing together atoms of the film that had lost a bond) and 7 bands met 292 sites and 59 converged saddles, in 25,297 force calls, of which the last 4,156 gained little or nothing.", "barrier_eV": {"r²SCAN": 2.36, "r²SCAN+rVV10": 2.37, "PBEsol": 2.13, "HSE06": 2.54, "DD-PBE0": 2.86}, "r²SCAN": {"lowest_site": {"film's_bonds_changed": {"broken": {"Na–O": 39, "Si–O": 3}, "made": {"Na–O": 33, "Si–O": 3}}, "neighbours_Å": "O 2.06, O 2.07, O 2.19, O 2.19, O 2.36", "guest's_Bader_charge_e": 1.49, "cell's_moment_μB": 5.0, "guest's_Hirshfeld_moment_μB": 4.55, "highest_filled_level": {"over_the_film's_valence_edge_eV": 1.42, "share_on_the_guest": 0.61}, "film's_strain_energy_eV": 8.45, "atoms_within_3.6_Å_of_the_guest_xyz": "O 1.94 0.02 -0.70; O -0.89 0.89 -1.65; O 0.01 -1.46 1.63; O -0.08 1.54 1.56; O -0.56 -2.16 -0.77; Si -0.09 -2.78 0.66; Na 2.39 -1.24 1.29; Na -1.58 -0.10 2.62; Na -0.71 -1.17 -2.75; Na 1.46 1.74 -2.33; Na -0.91 3.21 0.20; Si 1.23 2.08 2.35; Si 2.76 -0.94 -1.68; O 2.56 1.08 2.08; Na -2.76 -2.02 -0.90"}, "highest_top": {"distance_from_the_lowest_site_Å": 8.5, "film's_bonds_changed_since_then": {"broken": {"Na–O": 32, "Si–O": 4}, "made": {"Na–O": 39, "Si–O": 3}}, "neighbours_Å": "O 1.97, O 1.99, O 2.14, O 2.22, Na 2.93, Si 3.07", "guest's_Bader_charge_e": 1.27, "cell's_moment_μB": 5.0, "guest's_Hirshfeld_moment_μB": 4.28, "highest_filled_level": {"over_the_film's_valence_edge_eV": 3.43, "share_on_the_guest": 0.21}, "film's_strain_energy_eV": 6.73, "atoms_within_3.6_Å_of_the_guest_xyz": "O -1.01 1.40 -0.94; O 1.40 -1.39 -0.27; O -0.22 0.40 2.09; O -1.81 -1.22 -0.40; Na 2.32 -0.20 1.78; Na -2.81 0.75 0.38; Si -0.90 2.84 -0.28; Na -0.32 -3.04 -0.21; Si 1.94 2.32 -0.50; O 0.64 3.01 0.39; Si 1.93 -1.77 -1.74; O 0.88 -1.10 -2.92; Si -2.43 -1.44 -1.84; O 1.75 2.06 -2.06; Na -0.23 1.58 -3.03; Si -0.56 -0.32 3.46; O 3.22 1.45 0.21"}, "hops": [{"top_eV": 2.2, "top_is": "the highest point of a pull or a band, as no saddle converged", "neighbours_at_the_top_Å": "O 2.00, O 2.02, O 2.08, O 2.25, O 2.51", "next_site_eV": 0.43, "neighbours_there_Å": "O 2.00, O 2.04, O 2.06, O 2.16, Na 2.85", "guest_moves_Å": 4.8, "film's_largest_move_Å": 3.0, "lesser_sites_passed": 5}, {"top_eV": 2.03, "neighbours_at_the_top_Å": "O 2.00, O 2.08, O 2.09, O 2.17, Na 2.90", "next_site_eV": 0.81, "neighbours_there_Å": "O 1.98, O 2.06, O 2.11, O 2.12, Na 2.99", "guest_moves_Å": 0.3, "film's_largest_move_Å": 2.1}, {"top_eV": 2.17, "neighbours_at_the_top_Å": "O 1.90, O 1.90, O 2.22", "next_site_eV": 0.82, "neighbours_there_Å": "O 1.97, O 2.00, O 2.04, O 2.10", "guest_moves_Å": 4.9, "film's_largest_move_Å": 6.0, "lesser_sites_passed": 8}, {"top_eV": 2.36, "neighbours_at_the_top_Å": "O 1.97, O 1.99, O 2.14, O 2.22, Na 2.93, Si 3.07", "next_site_eV": 0.53, "neighbours_there_Å": "O 2.12, O 2.14, O 2.14, O 2.20, Si 2.55", "guest_moves_Å": 0.4, "film's_largest_move_Å": 1.4, "lesser_sites_passed": 1}, {"top_eV": 1.9, "neighbours_at_the_top_Å": "O 2.05, O 2.08, O 2.39, Si 2.61", "next_site_eV": 0.93, "neighbours_there_Å": "O 2.03, O 2.03, O 2.04, Si 2.55, Na 2.92", "guest_moves_Å": 0.6, "film's_largest_move_Å": 1.9}, {"top_eV": 2.33, "neighbours_at_the_top_Å": "O 2.00, O 2.01, O 2.05", "next_site_eV": 1.45, "neighbours_there_Å": "O 2.01, O 2.06, O 2.10, Na 3.23, Na 3.58", "guest_moves_Å": 1.5, "film's_largest_move_Å": 1.7}], "film's_bonds_changed_at_the_end": {"broken": {"Na–O": 39, "Si–O": 4}, "made": {"Na–O": 37, "Si–O": 4}}, "lasting_change_in_the_film_eV": 0.12}}}, "doubts": ["Some of these results are doubtful; see the notes after them."], "notes_on_the_results": {"doubts": ["In the single step over the highest top in cell 2, one of the film's atoms moves 1.3 Å, and the guest only 0.3 Å. That may be what frees the guest, or a lower chain may avoid it."]}, "run_times": ["further relaxations at one charge, in r²SCAN at the searches' cutoff, in our DFT code, 2 runs (109 atoms): 136 to 178 s each on one H100.", "a stretch of the search for hops, in r²SCAN at the searches' cutoff, in our DFT code, 4 runs (109 atoms): 555 to 3,793 s each on one H100.", "searches for saddles and their ends with a learned potential, and not DFT, 4 runs (109 atoms): 532 to 787 s each on one shared H100.", "saddles from proposed paths, in r²SCAN at the searches' cutoff, in our DFT code, 2 runs (109 atoms): 215 to 490 s each on one H100.", "single points in r²SCAN, with the search for lower states, in our DFT code, 8 runs (108 to 109 atoms): 145 to 1,336 s each on 8 vCPUs (AMD EPYC 9755).", "single points in r²SCAN, then r²SCAN+rVV10, then PBEsol, with the search for lower states, in our DFT code, 6 runs (109 atoms): 188 to 327 s each on 8 vCPUs (AMD EPYC 9755).", "single points in HSE06, then DD-PBE0, with the search for lower states, in our DFT code, 6 runs (109 atoms): 27 to 38 s each on one H100.", "relaxations of the film with the guest taken out, in r²SCAN at the searches' cutoff, in our DFT code, 2 runs (108 atoms): 430 to 532 s each on 4 vCPUs (AMD EPYC 9755)."]}